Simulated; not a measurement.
{"formula": "ZrO2", "space_group": "P4_2/nmc", "property": "point defect", "of": {"defect": "interstitial Ag"}, "method": {"name": "r²SCAN supercell at one k-point, searched from several starting structures in PBEsol, relaxed in VASP, given its energies by single points in our DFT code, corrected for its size, and set against HSE06's band edges, with VASP's changes of energy in a larger supercell of 144 atoms", "program": "VASP 6.6.1 for the supercells' structures, with our DFT code for their energies, our DFT code for the band edges and the permittivity, and pydefect 0.10.1 for the correction", "known_error": "Twenty-nine levels of Ti to Cu, nearly all in tetrahedral semiconductors, were 0.2 eV from measured ones on average, but both in gaps of over 3.5 eV were 0.8 too high; formation energies were 0.5 eV off for Schottky and Frenkel pairs, nearly all in halides, and a like calculation of neutral oxygen vacancies was 0.8 eV off; those tests had no larger supercell and no 4d or 5d guest. All those tests but the oxygen vacancies' had VASP's energies for the supercells, and not our DFT code's. The cells weren't relaxed again in our DFT code, which would usually change the energies only slightly. A capture's relaxation and emission peak are more sensitive to that."}, "notes": ["Charges from +3 to −1 were calculated, in a supercell of 60 atoms whose images lie 9.6 Å apart. There, at one mean-value k-point, away from Γ, VASP relaxed twelve defect structures with PBEsol, and then, with r²SCAN, the best at each charge that the defect held. A relaxation stops, often at its first step in the second functional, once it is predicted to gain under 4 meV more in the first or 8 meV in the second, and that gain is counted. One that runs out of steps may have up to 50 meV left. The size correction (after Kumagai and Oba) uses a static permittivity of 18 to 75 by axis.", "Where Ag has a partly filled d or f shell, its levels are less sure, since r²SCAN misplaces such a shell.", "The remaining notes are on the crystal's structure and ground state.", "The gap in r²SCAN is typically 20 to 30% too narrow, by our tests."], "structure": {"origin_choice": 2, "cell": {"a": 3.601, "c": 5.228}, "sites": [["Zr", "2a", 0.75, 0.25, 0.75], ["O", "4d", 0.25, 0.25, 0.0532]], "relaxed_in": "r²SCAN", "starting_structure": "a calculated one from the Materials Project"}, "values": {"host_band_gap_eV": 5.71, "stable_charges": null, "transition_levels": [{"charges": "+3/+1", "above_valence_band_eV": null, "below_conduction_band_eV": null}, {"charges": "+1/-1", "above_valence_band_eV": null, "below_conduction_band_eV": null}], "formation_energy_with_fermi_level_at_valence_band_top_eV": {"+3": -1.11, "+2": 0.43, "+1": 1.95, "0": null, "-1": 12.08}, "formation_energy_with_fermi_level_in_mid_gap_eV": 4.8, "growth_for_these_energies": {"favours_the_defect": "most", "chemical_potentials_from_elements_at_0_K_eV": {"Ag": 0.0}, "in_equilibrium_with": ["elemental Ag"]}}, "ground_state": {"method": "r²SCAN", "program": "our DFT code", "energy_above_hull_meV_per_atom": 27, "magnetic_order": "none"}, "notes_on_the_results": {"notes": ["Aligned by the mean electrostatic potential, HSE06's valence-band top lies 0.73 eV below r²SCAN's, and its conduction-band bottom 0.39 eV above r²SCAN's, whose gap is 4.59 eV with the supercell's settings. Unless it is said below, a deep level stays put while those edges move, so its depth changes by that edge's shift.", "The formation energies and levels are from single points in our DFT code with r²SCAN, at the same k-point, on the structures that VASP relaxed: the perfect cell's and the defect's at charges of +3, +2, +1, 0 and −1. The elements' energies are our DFT code's too, as the chemical potentials are. The structures, the spins, the orbitals that decide which states count, the changes in the larger supercell and the relaxation that follows a capture are VASP's. So are r²SCAN's own gap and band edges above.", "With r²SCAN, VASP also relaxed the states that are stable or nearly so in a larger supercell, of 144 atoms whose images lie 12.7 Å apart, and corrected them likewise. That changed their energies by −0.47 eV at +3, −0.20 eV at +2, −0.02 eV at +1, −0.05 eV at 0 and −0.13 eV at −1. The results include those changes, while the structures, the relaxation that follows a capture and any other state's energy are the first cell's. A still larger cell might move (+3/+1) by up to as much again, either way.", "A charge between +3 and +1 may be stable too.", "At a charge of +1, it has 8 O at 2.26 to 2.42 Å and 4 Zr at 2.74 Å. At a charge of +3, it has 6 O at 1.99 to 2.39 Å. At a charge of −1, it has 8 O at 2.36 to 2.57 Å and 6 Zr at 2.65 to 2.82 Å.", "No figures are given for its capture of an electron at a charge of +3, since the larger supercell changed the energies of the two charges very unequally, but the atoms' relaxation between them was calculated only in the smaller one.", "With the Fermi level near enough to the valence-band top its energy is below zero, so it would form until it had pushed the Fermi level back.", "No charge more positive than +3 was calculated, though it may reach one, so a level may be missing, and the formation energy too high. Each charge's spin was chosen at a k-point that splits degenerate levels, and in PBEsol unless another came close there, so a higher one may be the true one. Only its likeliest places were calculated, so a lower one may have been missed. Only the nearest neighbours are listed, so longer bonds may be left out. HSE06 often makes so wide a gap too narrow, by a few tenths of an eV or, in the widest, by over 2 eV, so levels may lie further from one edge or both than is given, and one just inside the true gap may be missed. The edges' error also passes into the formation energies of charged states, and of those with a shallow or localised carrier.", "The functionals r²SCAN and HSE06 agree that this defect can turn positive (a donor level) or negative (an acceptor level), and that it is stable at a charge of +3, +1 and −1. A level counts here however deep it is, and needn't dope the crystal. Further charges may be stable in each. Of the levels that can be compared, (+3/+1) differs most: r²SCAN and HSE06 put it 27% and 24% of the way up their gaps, and differ by 3% of the gap. These results aren't independent: the hybrid starts from r²SCAN's structures and spins and tries no other charge, and r²SCAN takes HSE06's band edges. The defect wasn't calculated in DD-RSH-CAM. The programs differ too, since r²SCAN's energies are our DFT code's and a hybrid's are VASP's, which can account for part of any disagreement. In r²SCAN, the two programs put this defect's levels up to 0.02 eV apart, or 0.3% of the gap.", "At some charges this defect may be lower with a carrier that traps itself beside it, since such a trap wasn't sought at every charge. So the values that this is likeliest to change aren't given, and the others are for the structures that were found.", "The remaining notes are on the crystal's structure and ground state.", "The crystal lies 27 meV per atom above another structure of this formula, a measured one (COD 2300296) in space group P2_1/c."]}, "run_times": {"this_property": ["Our DFT code, r²SCAN single point, 7 runs: from 6 s (6 atoms, 150 k-points) to 23 s (61 atoms, 1 k-point, spin-polarised, charged cell) on 4 vCPUs (Intel Xeon), summing to 98 s.", "Our DFT code, HSE06 single point with band energies (6 atoms, 72 k-points, bands at 4 k-points): 11 s on 16 vCPUs (AMD EPYC).", "Our DFT code, r²SCAN single point with band energies (6 atoms, 256 k-points, bands at 4 k-points): 9 s on 4 vCPUs (Intel Xeon).", "Our DFT code, r²SCAN DFPT Γ-point phonons, permittivity and Born charges with their ground state (6 atoms, 150 k-points, further k-points of its own for the field's response): 19 s on 4 vCPUs (AMD EPYC).", "pydefect, finite-size charge corrections, 22 runs: 1 to 4 s each on 4 vCPUs, summing to 53 s.", "Its runs, timed or not, include those on the perfect crystal, and any on an element, but not those behind its hull of competing phases."]}}